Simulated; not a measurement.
{"formula": "Sc2MgGa9", "space_group": "P4/mmm", "property": "electric field gradients and quadrupole couplings", "method": {"name": "r²SCAN", "program": "dft", "known_error": "In our tests on 74 crystals, 83 quadrupole couplings of various elements lay typically 10% from the measured ones, and within 25% four times in five, though small ones can be far off."}, "notes": ["The gradients are for atoms at rest. Vzz is the tensor's principal value of largest size. A coupling is the size of eQVzz/h, for the isotope's tabulated quadrupole moment Q (Stone, IAEA, INDC(NDS)-0833, 2021). A site's number counts its element's sites in the structure's order."], "caution": "Some of these results are doubtful; see the notes after them.", "values": {"sites": {"Sc": {"Vzz_1e21_V_per_m2": null}, "Mg": {"Vzz_1e21_V_per_m2": 0.28, "asymmetry": 0.0, "isotope": "25Mg", "quadrupole_coupling_size_MHz": 1.36, "highest_NQR_line_MHz": 0.407}, "Ga1": {"Vzz_1e21_V_per_m2": 1.77, "asymmetry": 0.0, "Vzz_axis": "along c", "isotope": "69Ga", "quadrupole_coupling_size_MHz": 7.32, "highest_NQR_line_MHz": 3.66}, "Ga2": {"Vzz_1e21_V_per_m2": 6.38, "asymmetry": 0.01, "Vzz_axis": "at right angles to c", "isotope": "69Ga", "quadrupole_coupling_size_MHz": 26.4, "highest_NQR_line_MHz": 13.2}, "Ga3": {"Vzz_1e21_V_per_m2": 6.81, "asymmetry": 0.0, "Vzz_axis": "along c", "isotope": "69Ga", "quadrupole_coupling_size_MHz": 28.1, "highest_NQR_line_MHz": 14.1}, "Ga4": {"Vzz_1e21_V_per_m2": 4.72, "asymmetry": 0.07, "Vzz_axis": "at right angles to c", "isotope": "69Ga", "quadrupole_coupling_size_MHz": 19.5, "highest_NQR_line_MHz": 9.77}}}, "structure": {"cell": {"a": 4.088, "c": 12.314}, "sites": [["Sc", "2g", 0, 0, 0.3353], ["Mg", "1a", 0, 0, 0], ["Ga", "1c", 0.5, 0.5, 0], ["Ga", "2e", 0, 0.5, 0.5], ["Ga", "2h", 0.5, 0.5, 0.3354], ["Ga", "4i", 0, 0.5, 0.1657]], "relaxed_in": "r²SCAN", "starting_structure": "a calculated one from the Alexandria database"}, "ground_state": {"method": "r²SCAN", "program": "dft", "energy_above_hull_meV_per_atom": 43, "magnetic_order": "none"}, "notes_on_the_results": {"notes": ["In 10²¹ V/m², Vzz comes out as −0.1 (asymmetry 0.00) at Sc. That isn't given as a value, since it changes much with the k-points.", "At Ga1, a coarser mesh of k-points changes the gradient by 13%.", "By Löwdin's projections, Ga2's p orbital along the axis of Vzz holds 0.60 electrons, and the two across it 0.77 each on average; Ga3's p orbital along the axis of Vzz holds 0.59 electrons, and the two across it 0.76 each on average; Ga4's p orbital along the axis of Vzz holds 0.61 electrons, and the two across it 0.78 each on average. These counts move charge from anions to cations, so they compare only between sites with like neighbours, and to about 0.03 electron. In our tests an imbalance of under 0.2 electron followed the gradient poorly.", "At Mg, a coarser mesh of k-points may change the gradient by up to a quarter, or by 0.04 × 10²¹ V/m² where it is small."]}, "run_times": {"this_property": ["r²SCAN single point with electric field gradients (12 atoms, 968 k-points): 15 s on 16 vCPUs (Intel Xeon).", "r²SCAN single point with electric field gradients (12 atoms, 432 k-points): 13 s on 4 vCPUs (AMD EPYC).", "r²SCAN single point (12 atoms, 432 k-points): 19 s on 4 vCPUs (AMD EPYC).", "Together these used 6.1 vCPU-minutes."]}}